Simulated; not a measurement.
{"property": "hyperfine couplings of a paramagnetic defect, as ESR and ENDOR would see them", "host": "θ-Al₂O₃", "formula": "Al2O3", "defect": "F on a site of O next to N on a site of O", "symbol": "F_O–N_O", "charge": -1, "spin_S": "1/2", "lies_on": "site 1 of O's 3 kinds (3 Al at a mean 1.83 Å in the crystal) and site 2 of O's 3 kinds (4 Al at a mean 1.93 Å in the crystal)", "method": "Every coupling is calculated by DFT, and not measured, in the plane-wave PAW program VASP 6.6.1 (a patched build), with the tensors as in Szász, Hornos, Marsman and Gali (Phys. Rev. B 88, 075202). Each is under its method's name: the screened hybrid HSE06; DD-PBE0, an unscreened hybrid with a share of 1/ε∞ = 0.332 of exact exchange (with ε∞ from r²SCAN in our DFT code); the meta-GGA r²SCAN; or the GGA PBEsol. With less exact exchange a trapped carrier tends to spread further. The cell has 190 sites, on r²SCAN's lattice from our DFT code, with the Γ point alone, a cutoff of 400 eV and the PAW files Al_GW, F, N and O. The starting structure and the spin came from an earlier search over sites, shapes and spins, in r²SCAN and HSE06 in our DFT code. HSE06 relaxed it at that spin, aiming at forces under 0.05 eV/Å. Each method was then made self-consistent at that one structure and spin, from HSE06's orbitals. The contact term includes VASP's perturbative term for the core's polarisation at F, N and O, which VASP finds with a GGA's potential in every method. It leaves out the frozen core's polarisation at Al. The calculation is scalar-relativistic, with no spin–orbit coupling, and so has no g shift and no orbital term. It has no vibrations either. Nuclear spins, moments and abundances are from EasySpin's table, after Stone (IAEA INDC(NDS)-0658 and 0650).", "lab_check": "For nuclei other than transition-metal guests' own, the method passed its check against 73 measured couplings of 45 centres: HSE06's median error in a coupling's size was 7%, with 65 within 30%. DD-PBE0's was 7%, r²SCAN's 10% and PBEsol's 19%. HSE06's median error in 16 measured quadrupole couplings' sizes was 8%, and 58 of 71 centres had the point group of their source's model. Signs weren't checked, and many of the measured values were read from abstracts or from others' tables. Another 8 measured centres have no finished calculation.", "known_error": "In tests in HSE06 on a few centres, the largest coupling of the atom with the most spin changed by up to 7% in a cell twice as large (5 centres, in SiC, AlN, Si₃N₄ and HfO₂), by up to 3% with a higher cutoff and finer grids (9 centres), and by under 1% when relaxed further (10). In the first two of those tests, weaker couplings changed by up to 11% and 6%. All of those were at the Γ point. For five more centres in smaller cells of InGaZnO₄, In₂O₃ and ZnO, three of them at a mean-value point, the higher cutoff and finer grids changed none by over 4%. In narrower gaps the spin reaches further, and the errors are larger: for Se⁺ in Si, in PBEsol, 512 sites on a mesh changed the nearest Si's coupling by about 20%, and a weaker one by over a factor of two. Each PAW file was tested on a few small radicals or free ions, against all-electron X2C in PySCF in the same functional, with the coupling's operator by our own code. Each isotope below has VASP's error in a for the worst test with s-like spin, and for the worst with pure p or d spin, whose a comes from polarisation alone, where there was such a test. Those errors are percentages of the all-electron HSE06 value, and a positive one lies on the side away from zero. With p or d spin, much of r²SCAN's and PBEsol's difference from HSE06 in a is this error in the core's treatment, so b and the atoms' spins compare the functionals more fairly. The field gradients weren't tested in that way. Quadrupole couplings of B, Zn, Ga, Ge and In may be somewhat off. Searching 61 defects again, with three times the random moves, found a lower state at 7 of their 183 stable charges (4%).", "definitions": "Couplings are for H = S·A·I, with the state's whole spin S, and include the sign of the isotope's magnetic moment. The isotropic part a is the contact term. The axial part b is half of the dipolar principal value of largest size, so an axial tensor has a + 2b along its axis and a − b across it. At g = 2, 28.0 MHz splits a line by 1 mT. Vzz is the electric field gradient's principal value of largest size, and η is |Vxx − Vyy|/|Vzz|. In the methods other than HSE06, b and Vzz are from the principal values whose axes lie nearest to HSE06's. An atom's spin is the net spin, in electrons, of all the space that is nearer to it than to any other atom, so a vacancy's is shared among its neighbours. The parts by angular momentum are those within its PAW sphere, which misses much of a diffuse orbital and can take in some of a neighbour's. Places are in Å from the defect's middle. They and the axes are in the Cartesian frame of the primitive cell below. A small v is a vacancy.", "notes": ["In the search this charge was never the lowest, at any Fermi level in the gap, so it would be seen only out of equilibrium, as after light or irradiation.", "The quadrupole coupling of Al may be somewhat too small, through its PAW file."], "structure_in_HSE06": {"in_words": "One F lies 0.30 Å from a 3-fold site of O, with 3 Al at 1.82 to 2.35 Å. One N lies on a 4-fold site of O, with 4 Al at 1.81 to 1.91 Å. Those two atoms are 2.59 Å apart.", "atoms_as_element_x_y_z_spin": ["F -0.28 -0.14 1.26 0.08", "N 0.28 0.14 -1.26 0.00", "Al 1.56 0.14 -2.54 0.00", "Al 0.18 0.28 2.97 0.28", "Al 0.17 -1.38 -0.11 0.00", "Al -1.49 0.13 -1.95 0.00", "Al 0.18 1.68 -0.15 0.01", "O -1.73 1.65 -0.56 0.00", "O 1.13 -1.23 3.16 0.00", "Al 0.16 2.88 2.81 0.21"]}, "spin_on_all_atoms_by_element": {"HSE06": {"Al": 0.56, "F": 0.08, "N": 0.0, "O": 0.36}, "DD-PBE0": {"Al": 0.56, "F": 0.08, "N": 0.0, "O": 0.35}, "r²SCAN": {"Al": 0.56, "F": 0.08, "N": 0.0, "O": 0.37}, "PBEsol": {"Al": 0.53, "F": 0.07, "N": 0.0, "O": 0.4}}, "isotopes": {"¹⁹F": {"I": "1/2", "γ/2π_MHz/T": 40.078, "natural_abundance_percent": 100.0, "tests_on_radicals": {"with s-like spin": {"all_electron_a_in_HSE06_MHz": 999, "VASP's_error_percent": {"HSE06": -1, "r²SCAN": 7, "PBEsol": 0}}, "with pure p spin": {"all_electron_a_in_HSE06_MHz": 153, "VASP's_error_percent": {"HSE06": 32, "r²SCAN": 205, "PBEsol": 59}}, "VASP's_error_in_b_in_HSE06_percent": 1}}, "¹⁴N": {"I": "1", "γ/2π_MHz/T": 3.078, "Q_barn": 0.02044, "natural_abundance_percent": 99.632, "tests_on_radicals": {"with s-like spin": {"all_electron_a_in_HSE06_MHz": 127, "VASP's_error_percent": {"HSE06": 2, "r²SCAN": 13, "PBEsol": 5}}, "with pure p spin": {"all_electron_a_in_HSE06_MHz": 26.2, "VASP's_error_percent": {"HSE06": 6, "r²SCAN": 67, "PBEsol": 22}}, "VASP's_error_in_b_in_HSE06_percent": 3}}, "²⁷Al": {"I": "5/2", "γ/2π_MHz/T": 11.103, "Q_barn": 0.1466, "natural_abundance_percent": 100.0, "tests_on_radicals": {"with s-like spin": {"all_electron_a_in_HSE06_MHz": 640, "VASP's_error_percent": {"HSE06": -1, "r²SCAN": -5, "PBEsol": 0}}, "with pure p spin": {"all_electron_a_in_HSE06_MHz": -118, "VASP's_error_percent": {"HSE06": 4, "r²SCAN": 11, "PBEsol": -4}}, "VASP's_error_in_b_in_HSE06_percent": 0}}, "¹⁷O": {"I": "5/2", "γ/2π_MHz/T": -5.774, "Q_barn": -0.0256, "natural_abundance_percent": 0.038, "tests_on_radicals": {"with s-like spin": {"all_electron_a_in_HSE06_MHz": -275, "VASP's_error_percent": {"HSE06": 3, "r²SCAN": 15, "PBEsol": 6}}, "with pure p spin": {"all_electron_a_in_HSE06_MHz": -58.8, "VASP's_error_percent": {"HSE06": 5, "r²SCAN": 69, "PBEsol": 19}}, "VASP's_error_in_b_in_HSE06_percent": 2}}}, "about_the_shells": "No symmetry was imposed on the runs. The approximate point group has those of the crystal's operations that keep the nearby atoms within 0.07 Å (0.2 Å in a flexible network, if its bonds match), and the main spins and their couplings within 15%, in HSE06 or on a mesh if one was run. Spins and tensors are averaged over it, since the supercell and its k-point often have less symmetry than the defect. Where they split like nuclei by more than that, the group found is too low. A shell is the nuclei of one element that lie about as far from the defect's middle and whose principal values match within about 5% of the largest, by symmetry or by chance. Its values are their mean, and its place, neighbours and axis are those of one of them. Only the defect's own atoms, those with the most spin and the most strongly coupled are given, and none that lies nearly as close to the defect's image in the next cell. The values are for one frozen structure, whose spin can be gathered on fewer atoms than ESR finds. A real centre that hops or tunnels between like distortions shows their average, and one on another of the host's sites may differ.", "approximate_point_group": "C1", "shells": [{"nucleus": "¹⁹F", "count": 1, "role": "the defect's own", "place_Å": "-0.28 -0.14 1.26", "from_the_nearest_atom_with_the_most_spin_Å": 1.82, "neighbours": "2 Al at 1.82 to 1.89 Å", "spin_on_each_atom": {"HSE06": 0.08, "DD-PBE0": 0.082, "r²SCAN": 0.076, "PBEsol": 0.07}, "spin_in_its_sphere_in_HSE06": {"s": 0.01, "p": 0.018}, "isotropic_a_MHz": {"HSE06": 993, "DD-PBE0": 988, "r²SCAN": 962, "PBEsol": 949}, "core's_part_of_a_in_HSE06_MHz": -14.3, "axial_b_MHz": {"HSE06": 53.1, "DD-PBE0": 55.6, "r²SCAN": 51.8, "PBEsol": 42.3}, "principal_values_in_HSE06_MHz": [1099, 942, 937], "axis_of_b_in_HSE06": "0.00 0.82 0.57"}, {"nucleus": "¹⁴N", "count": 1, "role": "the defect's own", "place_Å": "0.28 0.14 -1.26", "from_the_nearest_atom_with_the_most_spin_Å": 4.23, "neighbours": "4 Al at 1.81 to 1.91 Å", "spin_on_each_atom": {"HSE06": 0.002, "DD-PBE0": 0.002, "r²SCAN": 0.002, "PBEsol": 0.003}, "spin_in_its_sphere_in_HSE06": {"s": 0.001, "p": 0.001}, "isotropic_a_MHz": {"HSE06": 2.18, "DD-PBE0": 1.75, "r²SCAN": 2.42, "PBEsol": 4.23}, "core's_part_of_a_in_HSE06_MHz": -0.01, "axial_b_MHz": {"HSE06": 0.13, "DD-PBE0": 0.14, "r²SCAN": 0.12, "PBEsol": 0.11}, "principal_values_in_HSE06_MHz": [2.45, 2.05, 2.05], "axis_of_b_in_HSE06": "-0.09 0.18 0.98", "quadrupole_coupling_eQVzz/h_MHz": {"HSE06": -0.58, "DD-PBE0": -0.58, "r²SCAN": -0.59, "PBEsol": -0.57}, "η_in_HSE06": 0.46}, {"nucleus": "²⁷Al", "count": 1, "role": "the one with the most spin in HSE06", "place_Å": "0.18 0.28 2.97", "neighbours": "3 O at 1.77 to 1.80 Å and 1 F at 1.82 Å", "spin_on_each_atom": {"HSE06": 0.275, "DD-PBE0": 0.284, "r²SCAN": 0.268, "PBEsol": 0.22}, "spin_in_its_sphere_in_HSE06": {"s": 0.051, "p": 0.053, "d": 0.018}, "isotropic_a_MHz": {"HSE06": 488, "DD-PBE0": 494, "r²SCAN": 469, "PBEsol": 428}, "axial_b_MHz": {"HSE06": 23.8, "DD-PBE0": 24.9, "r²SCAN": 23.2, "PBEsol": 18.0}, "principal_values_in_HSE06_MHz": [535, 464, 463], "axis_of_b_in_HSE06": "-0.55 0.73 -0.41", "quadrupole_coupling_eQVzz/h_MHz": {"HSE06": 8.88, "DD-PBE0": 9.13, "r²SCAN": 8.7, "PBEsol": 7.97}, "η_in_HSE06": 0.59}, {"nucleus": "²⁷Al", "count": 1, "place_Å": "0.16 2.88 2.81", "from_the_nearest_atom_with_the_most_spin_Å": 2.6, "neighbours": "4 O at 1.78 to 1.85 Å", "spin_on_each_atom": {"HSE06": 0.206, "DD-PBE0": 0.213, "r²SCAN": 0.201, "PBEsol": 0.164}, "spin_in_its_sphere_in_HSE06": {"s": 0.026, "p": 0.035, "d": 0.017}, "isotropic_a_MHz": {"HSE06": 244, "DD-PBE0": 245, "r²SCAN": 239, "PBEsol": 220}, "axial_b_MHz": {"HSE06": 17.2, "DD-PBE0": 18.0, "r²SCAN": 16.8, "PBEsol": 12.9}, "principal_values_in_HSE06_MHz": [278, 227, 227], "axis_of_b_in_HSE06": "0.54 0.83 0.14", "quadrupole_coupling_eQVzz/h_MHz": {"HSE06": 4.49, "DD-PBE0": 4.63, "r²SCAN": 4.34, "PBEsol": 4.09}, "η_in_HSE06": 0.74}, {"nucleus": "¹⁷O", "count": 1, "place_Å": "1.33 1.59 3.25", "from_the_nearest_atom_with_the_most_spin_Å": 1.77, "neighbours": "3 Al at 1.77 to 1.79 Å", "spin_on_each_atom": {"HSE06": 0.087, "DD-PBE0": 0.09, "r²SCAN": 0.086, "PBEsol": 0.072}, "spin_in_its_sphere_in_HSE06": {"s": 0.017, "p": 0.049}, "isotropic_a_MHz": {"HSE06": -163, "DD-PBE0": -166, "r²SCAN": -162, "PBEsol": -140}, "core's_part_of_a_in_HSE06_MHz": 6.14, "axial_b_MHz": {"HSE06": -11.5, "DD-PBE0": -11.9, "r²SCAN": -11.4, "PBEsol": -9.08}, "principal_values_in_HSE06_MHz": [-186, -152, -150], "axis_of_b_in_HSE06": "0.89 0.11 0.44", "quadrupole_coupling_eQVzz/h_MHz": {"HSE06": 2.86, "DD-PBE0": 2.81, "r²SCAN": 2.74, "PBEsol": 2.93}, "η_in_HSE06": 0.36}, {"nucleus": "¹⁷O", "count": 1, "place_Å": "-0.14 3.08 1.07", "from_the_nearest_atom_with_the_most_spin_Å": 3.4, "neighbours": "3 Al at 1.78 to 1.88 Å", "spin_on_each_atom": {"HSE06": 0.062, "DD-PBE0": 0.064, "r²SCAN": 0.061, "PBEsol": 0.053}, "spin_in_its_sphere_in_HSE06": {"s": 0.01, "p": 0.025}, "isotropic_a_MHz": {"HSE06": -95.7, "DD-PBE0": -95.3, "r²SCAN": -96.0, "PBEsol": -90.9}, "core's_part_of_a_in_HSE06_MHz": 2.65, "axial_b_MHz": {"HSE06": -5.73, "DD-PBE0": -5.98, "r²SCAN": -5.81, "PBEsol": -4.61}, "principal_values_in_HSE06_MHz": [-107, -90.3, -89.7], "axis_of_b_in_HSE06": "0.21 0.76 -0.62", "quadrupole_coupling_eQVzz/h_MHz": {"HSE06": 3.14, "DD-PBE0": 3.12, "r²SCAN": 3.02, "PBEsol": 3.07}, "η_in_HSE06": 0.15}, {"nucleus": "²⁷Al", "count": 1, "place_Å": "3.09 1.59 3.49", "from_the_nearest_atom_with_the_most_spin_Å": 3.23, "neighbours": "6 O at 1.78 to 2.04 Å", "spin_on_each_atom": {"HSE06": 0.014, "DD-PBE0": 0.014, "r²SCAN": 0.015, "PBEsol": 0.014}, "spin_in_its_sphere_in_HSE06": {"s": 0.008, "p": 0.006, "d": 0.002}, "isotropic_a_MHz": {"HSE06": 80.7, "DD-PBE0": 76.0, "r²SCAN": 84.0, "PBEsol": 87.5}, "axial_b_MHz": {"HSE06": 2.79, "DD-PBE0": 2.89, "r²SCAN": 2.71, "PBEsol": 2.12}, "principal_values_in_HSE06_MHz": [86.3, 77.9, 77.9], "axis_of_b_in_HSE06": "1.00 -0.03 -0.03", "quadrupole_coupling_eQVzz/h_MHz": {"HSE06": -8.7, "DD-PBE0": -8.89, "r²SCAN": -8.32, "PBEsol": -7.82}, "η_in_HSE06": 0.5}, {"nucleus": "¹⁷O", "count": 1, "place_Å": "-1.11 0.09 4.21", "from_the_nearest_atom_with_the_most_spin_Å": 1.8, "neighbours": "4 Al at 1.80 to 1.98 Å", "spin_on_each_atom": {"HSE06": 0.045, "DD-PBE0": 0.046, "r²SCAN": 0.043, "PBEsol": 0.038}, "spin_in_its_sphere_in_HSE06": {"s": 0.008, "p": 0.02}, "isotropic_a_MHz": {"HSE06": -74.4, "DD-PBE0": -73.5, "r²SCAN": -74.3, "PBEsol": -72.5}, "core's_part_of_a_in_HSE06_MHz": 2.27, "axial_b_MHz": {"HSE06": -4.74, "DD-PBE0": -4.95, "r²SCAN": -4.74, "PBEsol": -3.77}, "principal_values_in_HSE06_MHz": [-83.9, -69.8, -69.4], "axis_of_b_in_HSE06": "-0.37 -0.53 0.77", "quadrupole_coupling_eQVzz/h_MHz": {"HSE06": -0.39, "DD-PBE0": -0.35, "r²SCAN": -0.36, "PBEsol": -0.56}, "η_in_HSE06": 0.8}], "agreement_between_methods": {"about": "Each is against HSE06. The overlap is 1 − Σ|s − s′|/Σ(|s| + |s′|) over all atoms, and is 1 where their spins are the same. The counts and the mean are over the shells above that have a principal value of 5 MHz or more in HSE06, and the mean is of the changes' sizes, in the principal value whose axis lies nearest to that of HSE06's largest.", "DD-PBE0": {"overlap_of_the_atoms'_spins": 0.98, "shells_with_the_same_sign_of_a": "7 of 7", "same_strongest_shell": true, "mean_change_in_the_largest_principal_value_percent": 2}, "r²SCAN": {"overlap_of_the_atoms'_spins": 0.97, "shells_with_the_same_sign_of_a": "7 of 7", "same_strongest_shell": true, "mean_change_in_the_largest_principal_value_percent": 2}, "PBEsol": {"overlap_of_the_atoms'_spins": 0.85, "shells_with_the_same_sign_of_a": "7 of 7", "same_strongest_shell": true, "mean_change_in_the_largest_principal_value_percent": 9}}, "host_crystal": {"space_group": "C2/m", "primitive_cell_Å": ["0.0000 2.9100 0.0000", "-1.3533 0.0000 5.4554", "5.9045 -1.4550 -0.0128"], "supercell_matrix": [[4, -1, 0], [1, -1, -2], [3, 2, 1]], "nearest_image_Å": 12.9}, "run_times": ["a rough start in PBEsol or PBEsol+U, an HSE06 relaxation, and the couplings in HSE06 and then in the three other methods, in VASP (190 atoms): 6,212 s on 16 vCPUs (AMD EPYC)."]}